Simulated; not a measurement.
{"formula": "Ir2S3", "space_group": "R-3c", "property": "band gap under pressure", "method": {"name": "r²SCAN, from cells of slightly less and more volume with the shape and atoms relaxed, at 0 K", "program": "dft", "known_error": "In our tests of r²SCAN on nine mostly stiff crystals without moments, the gap's dE/d ln V was on average 1.0 eV from the measured one and its dE/dP 7 meV per GPa, though a soft crystal's error per GPa can be many times that."}, "notes": ["The slopes leave out spin–orbit coupling, which can change them.", "The remaining notes are on the crystal's structure and ground state.", "The gap in r²SCAN is typically 20 to 30% too narrow, by our tests."], "values": {"gap_slope_with_pressure_meV_per_GPa": 6.4, "gap_slope_with_log_volume_eV": -1.15, "least_direct_gap_slope_with_log_volume_eV": -1.53, "hydrostatic_bulk_modulus_GPa": 179}, "structure": {"cell": {"a": 5.999, "c": 15.771}, "sites": [["Ir", "12c", 0, 0, 0.1483], ["S", "18e", 0.2969, 0, 0.25]], "relaxed_in": "r²SCAN", "starting_structure": "a calculated one from the Materials Project"}, "ground_state": {"method": "r²SCAN", "program": "dft", "energy_above_hull_meV_per_atom": 0, "band_gap_eV": 1.35, "band_gap_with_spin_orbit_eV": 1.26, "magnetic_order": "none"}, "notes_on_the_results": {"notes": ["With 2% less and more volume (steps of 0.02 in ln V), and the shape and atoms relaxed, the pressure changes by +3.76 and −3.41 GPa, which is a bulk modulus of 179 GPa. Each 1% of volume changes a by 0.27% and c by 0.47%.", "The r²SCAN gap changes by +23 meV when squeezed and by −23 meV when stretched, so dE/d ln V is −1.15 eV and dE/dP is 6.4 meV per GPa.", "The least direct gap changes by +31 meV when squeezed and by −30 meV when stretched, so its dE/d ln V is −1.53 eV and its dE/dP is 8.5 meV per GPa."]}, "run_times": {"this_property": ["r²SCAN relaxation in a fixed cell, 5 runs (10 atoms, 320 k-points): from 6 s (1 step) to 10 s (4 steps) on 16 vCPUs (AMD EPYC), summing to 39 s.", "r²SCAN single point with band energies, 3 runs (10 atoms, 4×4×4 k-mesh, bands at 39 k-points): 7 to 9 s each on 4 vCPUs (AMD EPYC), summing to 24 s.", "Together these used 12 vCPU-minutes."]}}